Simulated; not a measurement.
{"formula": "Sr3Au4Zn2Al2", "space_group": "P-3m1", "property": "orbital make-up of the electronic states", "method": {"name": "r²SCAN, with Löwdin's projections of the states", "program": "our DFT code", "known_error": "In our tests on 61 crystals, our DFT code and VASP agreed within 0.05 eV on a centre and 1 point on a share nine times in ten, but another choice of orbitals often changes a share by 10 to 60% of itself, and typically moves a centre by 0.1 eV, or by 0.3 for an early metal's d and 0.7 for a metal's p."}, "notes": ["Our DFT code projects the states on free atoms' orbitals, made orthogonal by Löwdin's method, and our own script averages over energy, so counts and shares are approximate.", "A shell's centre is the mean energy of the middle 80% of its filled states, over all its element's atoms, and its marks are the means around their 10% and 90% points. Its count includes its share of the bonds, so a formally empty shell has one too.", "In our tests against measurement (in arXiv:1505.05245 and arXiv:2007.11150), r²SCAN put the d states of Zn and Cd 1.6 to 3.2 eV too high.", "Energies are from the Fermi level, and states are counted down to −12 eV, or −17 for Zn 3d and Al 3p. A shell may have gaps between its marks, so its centre is a mean and needn't be a level. Weight in a distant band can pull a mark far out, and the centre too.", "Densities of states are of both spins, and are converged to about 5%, except beside narrow peaks and in dips. Those at the Fermi level are averaged over about 0.1 eV, so beside a steep edge they take in its tail.", "The rest of the states lies in shells that aren't named, such as most elements' outer s, or in no orbital, as between the atoms. Most metals' empty p shells aren't projected on, so their neighbours' counts and shares take in part of that weight.", "The empty d shell of Sr is projected on for the shares, and not for the counts.", "The d shell of Sr is wide enough to take in part of the neighbours' states, so its weight at the Fermi level can be too high.", "These states are calculated without spin–orbit coupling, which would split Au 5d."], "structure": {"cell": {"a": 4.458, "c": 15.753}, "sites": [["Sr", "1a", 0, 0, 0], ["Sr", "2c", 0, 0, 0.2765], ["Au", "2d", "1/3", "2/3", 0.1344], ["Au", "2d", "1/3", "2/3", 0.5966], ["Zn", "2d", "1/3", "2/3", 0.8612], ["Al", "2d", "1/3", "2/3", 0.4362]], "relaxed_in": "r²SCAN", "starting_structure": "a calculated one from the Alexandria database"}, "values": {"filled_shells": {"Au 5d": {"electrons_per_atom": 9.8, "centre_eV": -5.06, "lower_mark_eV": -6.0, "upper_mark_eV": -4.4}, "Zn 3d": {"electrons_per_atom": 10.0, "centre_eV": -7.62, "lower_mark_eV": -7.8, "upper_mark_eV": -7.1}, "Al 3p": {"electrons_per_atom": 2.3, "centre_eV": -2.96, "lower_mark_eV": -6.5, "upper_mark_eV": -0.3}}, "states_at_the_fermi_level_per_eV_per_atom": 0.52, "mean_states_per_eV_per_atom_in_ranges_from_the_fermi_level": {"−1.5 to 0 eV": 0.36, "−0.3 to 0 eV": 0.51, "0 to 0.3 eV": 0.5, "0 to 1.5 eV": 0.57}, "shares_at_the_fermi_level_percent": {"Sr 4d": 29, "Al 3p": 28, "Au 5d": 5, "the rest": 38}, "states_at_the_fermi_level_per_eV_per_atom_of_its_element": {"Sr 4d": 0.56, "Au 5d": 0.069, "Zn 3d": 0.005, "Al 3p": 0.8}}, "ground_state": {"method": "r²SCAN", "program": "our DFT code", "energy_above_hull_meV_per_atom": 76, "magnetic_order": "none"}, "notes_on_the_results": {"notes": ["Within 1.5 eV of the Fermi level the density of states, per eV and atom and averaged over about 0.1 eV, is highest (0.66) at +1.20 eV. Within 1.5 eV of the Fermi level it is lowest (0.24) at −1.25 eV."]}, "run_times": {"this_property": ["Our DFT code, r²SCAN single point with density of states, 2 runs (11 atoms, 243 k-points, 1,445-point k-mesh for the density of states): 22 to 37 s each on 16 vCPUs.", "Of these, the runs added for the analysis of the shells (methods run: r²SCAN) used 9.9 vCPU-minutes.", "Of these, the runs added for the analysis of the Fermi level (methods run: r²SCAN) used 5.9 vCPU-minutes.", "A calculation may also rest on runs that weren't added for it."]}}